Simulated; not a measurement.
{"formula": "Ca4Bi1.467Sb0.533O", "space_group": "I4/mmm", "property": "random alloy", "of": {"alloy": "Ca4(Bi1-xSbx)2O", "x": 0.267}, "method": {"name": "r²SCAN+rVV10 on a special quasirandom cell of 105 atoms, at 0 K and without the entropy of mixing; the gap is HSE06's without spin–orbit coupling, self-consistent on one k-point, plus what a dense mesh adds in the end members, and with degenerate band edges averaged", "program": "The DFT code, and icet 4.0 for the arrangement", "known_error": "In our tests on 56 compounds of Tl, Pb or Bi, HSE06 without spin–orbit coupling missed the measured gap by 0.5 eV on average, and was usually too wide; in 15 alloys, mostly of tetrahedral semiconductors, its bowing was 0.2 eV off on average."}, "notes": ["A point with no name holds a band edge of an end member, and in the alloy may lie on a valley's slope.", "The distances are means over each shared site's 9 nearest atoms.", "Coordinates of k are in the reciprocal axes of the conventional cell."], "values": {"band_gap_eV": 1.45, "band_gap_with_spin_orbit_eV": 1.0, "gap_type": "indirect", "valence_top_at": "Γ", "conduction_bottom_at": "zone-boundary point k = (0, 0, 1)", "least_direct_gap_eV": 1.76, "gaps_to_the_conduction_edge_at_other_points_eV": {"near k = (0, 0, 0.48)": 1.61}, "bowing_at_this_x_eV": 0.0, "bowing_with_spin_orbit_eV": 0.11, "end_members_gaps_in_this_structure_eV": {"Ca4Bi2O": 1.42, "Ca4Sb2O": 1.54}, "mixing_energy_meV_per_atom": 0.4, "interaction_parameter_eV_per_shared_site": 0.007, "formation_energy_eV_per_atom": -1.789, "density_g_per_cm3": 5.02, "volume_Å3_per_atom": 25.87, "volume_above_vegards_law_percent": 0.0, "mean_nearest_neighbour_distances_Å": {"Ca–Bi": 3.31, "Ca–Sb": 3.28}}, "structure": {"cell": {"a": 4.699, "c": 16.399}, "sites": [["Ca", "4c", 0, 0.5, 0], ["Ca", "4e", 0, 0, 0.164], [{"Bi": 0.733, "Sb": 0.267}, "4e", 0, 0, 0.3598], ["O", "2a", 0, 0, 0]], "relaxed_in": "r²SCAN+rVV10", "starting_structure": "one between the relaxed Ca4Bi2O and Ca4Sb2O, both begun in the structure of Ca4Bi2O, which is a calculated one from the Materials Project"}, "ground_state": {"method": "r²SCAN+rVV10", "program": "dft", "energy_above_hull_meV_per_atom": 0}, "notes_on_the_results": {"notes": ["The gap with spin–orbit coupling is HSE06's, less the 0.45 eV that the coupling takes from r²SCAN+rVV10's gap in this cell.", "The structure is the supercell's average, in Ca4Bi2O's symmetry, and the atoms lie up to 0.13 Å from its sites. A learned potential took the relaxation's first steps, and DFT finished it.", "The formation energy is relative to fcc Ca, rhombohedral Bi, rhombohedral Sb and O₂ molecules."]}, "run_times": {"this_property": ["r²SCAN+rVV10 single point, 3 runs (7 atoms): from 3 s (36 k-points) to 7 s (243 k-points) on 4 vCPUs, summing to 15 s.", "r²SCAN+rVV10 relaxation (7 atoms, 75 k-points, 4 steps): 7 s on 4 vCPUs (Intel Xeon 6975P-C).", "r²SCAN+rVV10 single point with band energies, 3 runs (7 atoms, 75 k-points): from 4 s (bands at 12 k-points) to 10 s (bands at 39 k-points) on 4 vCPUs, summing to 19 s.", "r²SCAN+rVV10+SOC single point with band energies, 2 runs (7 atoms, 36 k-points): 10 s (with a search for the band edges over many further k-points) and 11 s (bands at 10 k-points) on 4 vCPUs.", "The learned potential PET-MAD, first guess at the structure, which DFT may not use (7 atoms): 12 s on 4 vCPUs (AMD EPYC).", "r²SCAN+rVV10 single point, 4 runs (7 atoms): from 10 s (75 k-points, spin-polarised) to 21 s (120 k-points) on 4 vCPUs (Intel Xeon), summing to 57 s.", "r²SCAN+rVV10 relaxation (7 atoms, 75 k-points, 5 steps): 13 s on 4 vCPUs (Intel Xeon).", "r²SCAN+rVV10 relaxation (105 atoms, 2×2×2 k-mesh, 5 steps): 8.8 min on 16 vCPUs (Intel Xeon).", "r²SCAN+rVV10 single point with band energies, 6 runs (7 atoms): from 6 s (75 k-points, bands at 5 k-points) to 13 s (75 k-points, bands at 55 k-points) on 4 vCPUs (Intel Xeon), summing to 55 s.", "r²SCAN+rVV10 single point with band energies (105 atoms, 1 k-point, bands at 3 k-points): 1.7 min on 16 vCPUs (Intel Xeon).", "The learned potential PET-MAD, relaxations of the shaken end members, with the choice of their supercell (105 atoms): 34 s on 4 vCPUs (Intel Xeon).", "HSE06 single point with band energies, 4 runs (7 atoms, bands at 4 k-points): from 21 s to 31 s (both of those: 15 k-points) on 16 vCPUs (Intel Xeon), summing to 1.7 min.", "icet and the learned potential PET-MAD, search for a special quasirandom structure, and its relaxation to start DFT from (105 atoms): 40 s on 4 vCPUs (AMD EPYC).", "r²SCAN+rVV10+SOC single point with band energies, 2 runs (7 atoms, 15 k-points, bands at 4 k-points): 18 to 25 s each on 4 vCPUs (Intel Xeon).", "r²SCAN+rVV10+SOC single point with band energies (105 atoms, 1 k-point, bands at 2 k-points): 3.2 min on 16 vCPUs (Intel Xeon).", "HSE06 single point with unfolded bands (105 atoms, 1 k-point, bands at 3 k-points): 56 min on 32 vCPUs (Intel Xeon).", "Together these used 35 vCPU-hours.", "Of these, the runs added for a random alloy's supercell (methods run: r²SCAN+rVV10, a learned potential, HSE06, r²SCAN+rVV10+SOC) used 35 vCPU-hours.", "A calculation may also rest on runs that weren't added for it.", "Its runs, timed or not, include those on its pure end members."]}}